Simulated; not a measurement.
{"formula": "MgHg2Cd2Se5", "space_group": "I-4m2", "property": "effective masses", "method": {"name": "r²SCAN+rVV10 without spin–orbit coupling or phonons, as the bare bands' conductivity masses, averaged over each edge's carriers at 300 K", "program": "The DFT code and BoltzTraP2 26.3.1"}, "notes": ["A carrier's mass is the harmonic mean over directions.", "The distance to the next band is the least at one k-point, among the states within 0.1 eV of the edge.", "Spin–orbit coupling on its heavy atoms can change the masses markedly.", "Spin–orbit coupling splits a degenerate valence top, and can make the holes' density-of-states mass lighter.", "The remaining notes are on the crystal's structure and ground state.", "Without spin–orbit coupling, a narrow gap in r²SCAN+rVV10 of a compound of Sb, Te, Hg or Tl can be too wide as well as too narrow."], "caution": "Some of these results are doubtful; see the notes after them.", "structure": {"cell": {"a": 4.307, "c": 30.347}, "sites": [["Mg", "2a", 0, 0, 0], ["Hg", "4e", 0, 0, 0.1987], ["Cd", "4e", 0, 0, 0.403], ["Se", "2c", 0, 0.5, 0.25], ["Se", "4f", 0, 0.5, 0.0463], ["Se", "4f", 0, 0.5, 0.6473]], "relaxed_in": "r²SCAN+rVV10", "starting_structure": "a calculated one, made by putting other elements into a structure from the Materials Project or the Crystallography Open Database and relaxing it with the learned potential PET-OMat"}, "values": {"electron_mass_mₑ": 0.083, "electron_masses_by_direction_mₑ": {"in the ab plane": 0.078, "along c": 0.095}, "electron_density_of_states_mass_mₑ": 0.075, "effective_density_of_conduction_states_at_300_K_per_cm3": 5.2e+17, "conduction_bottom_at": "Γ", "distance_to_the_next_conduction_band_eV": 2.02, "hole_mass_mₑ": 0.8, "hole_masses_by_direction_mₑ": {"in the ab plane": 0.59, "along c": 2.7}, "hole_density_of_states_mass_mₑ": 1.8, "effective_density_of_valence_states_at_300_K_per_cm3": 5.9e+19, "valence_top_at": "Γ", "distance_to_the_next_valence_band_eV": 0.0}, "ground_state": {"method": "r²SCAN+rVV10", "program": "dft", "energy_above_hull_meV_per_atom": 19, "magnetic_order": "none"}, "notes_on_the_results": {"notes": ["Two bands meet at the valence top.", "The gap of these bands, 0.50 eV, is well under HSE06's with spin–orbit coupling, 0.86, so a light band's mass is probably too light."], "on_the_method": {"known_error": "These bands' gap is far from HSE06's, which our tests don't cover, and a light band's mass can then be off by a factor of two or more."}}, "run_times": {"this_property": ["r²SCAN+rVV10 single point with band energies (10 atoms, 81 k-points, bands at 30 k-points): 44 s on 4 vCPUs (Intel Xeon).", "r²SCAN+rVV10 single point with band energies, 5 runs (10 atoms, 81 k-points): from 16 s (bands at 110 k-points) to 58 s (bands at 320 k-points) on 16 vCPUs, summing to 2.7 min.", "BoltzTraP2, band interpolation and Boltzmann transport (10 atoms, 4 bands, 396 irreducible k-points): 8 s on 4 vCPUs (Intel Xeon).", "Together these used 47 vCPU-minutes."]}}